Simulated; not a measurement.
{"formula": "Cs3PtH5", "space_group": "P4/mbm", "property": "large polarons", "method": {"name": "r²SCAN, by Fröhlich's model and Feynman's solution of it, from the band masses, the Born charges and the vibrations at Γ", "program": "dft", "known_error": "In our tests on six simple semiconductors and halides, the electrons' coupling lay within 20% of the value that follows from measurements in five (listed by Devreese, arXiv:cond-mat/0004497) and was half of it in CuCl (whose measured phonon we took from memory), and holes, edges of d or f bands and compounds of Pb, Bi or Po weren't tested."}, "notes": ["Spin–orbit coupling is left out. Where an edge is made of the levels of Pt, other than s levels, it can change that carrier's mass severalfold, and the other values change with the mass.", "Masses are in electron masses, at the polar phonons' energy from each band edge, and α is the Fröhlich coupling. The model leaves out short-range forces, which can trap a carrier whatever its α.", "The remaining notes are on the crystal's structure and ground state.", "The gap in r²SCAN is typically 20 to 30% too narrow, by our tests."], "caution": "Some of these results are doubtful; see the notes after them.", "values": {"electron_frohlich_coupling": null, "electron_polaron_binding_meV": null, "electron_polaron_mass_m_e": null, "hole_frohlich_coupling": null, "hole_polaron_binding_meV": null, "hole_polaron_mass_m_e": null, "mean_longitudinal_polar_phonon_meV": null}, "structure": {"cell": {"a": 8.142, "c": 6.247}, "sites": [["Cs", "2a", 0, 0, 0], ["Cs", "4h", 0.1839, 0.6839, 0.5], ["Pt", "2d", 0, 0.5, 0], ["H", "2b", 0, 0, 0.5], ["H", "8k", 0.3975, 0.8975, 0.1844]], "relaxed_in": "r²SCAN", "starting_structure": "a calculated one from the Materials Project"}, "ground_state": {"method": "r²SCAN", "program": "dft", "energy_above_hull_meV_per_atom": 3, "magnetic_order": "none"}, "notes_on_the_results": {"notes": ["A polar vibration is so soft that the coupling depends on small errors in the forces. The lowest polar one lies at 26 cm⁻¹, and its kinetic energy is 87% Cs and 13% Pt. Adding (2.5 meV)² to the square of each vibration's energy changes the coupling by more than our limit of 8%.", "ε∞ is 3.22 and ε₀ is 10.5, and 1/ε∞ − 1/ε₀, as a mean over directions, is 0.215. The longitudinal polar modes that screen most lie between 4 and 91 meV. One mean stands for them only roughly. Of all this, only ε∞ counts as a value.", "Electrons, at M: the conductivity mass is 0.89, and α uses ⟨√m⟩² = 0.92, over 2 bands. Summed over the polar modes, α is 6.40, and with a mean phonon of 21 meV the length √(ħ/2mω) is 14.1 Å. The polaron is bound by 152 meV, and its mass is 8.8. The bands' mixing, which is left out, would make the polaron heavier. The polaron's binding and mass are unsure, since so strongly coupled a carrier may well trap itself and hop, which a large polaron's model doesn't describe. None of these numbers for the electrons counts as a value, since they rest on that soft vibration.", "Holes, at Z: the conductivity mass is 0.74, and α uses ⟨√m⟩² = 0.74. Summed over the polar modes, α is 5.69, and with a mean phonon of 21 meV the length √(ħ/2mω) is 15.5 Å. The polaron is bound by 133 meV, and its mass is 4.2. The polaron's binding and mass are unsure, since so strongly coupled a carrier may well trap itself and hop, which a large polaron's model doesn't describe. None of these numbers for the holes counts as a value, since they rest on that soft vibration."]}, "run_times": {"this_property": ["r²SCAN DFPT Γ-point phonons, permittivity and Born charges with their ground state (18 atoms, 24 k-points, further k-points of its own for the field's response): 28 s on 16 vCPUs (AMD EPYC).", "r²SCAN single point with band energies, 2 runs (18 atoms, 24 k-points, bands at 49 k-points): 9 to 12 s each on 16 vCPUs (AMD EPYC).", "Together these used 13 vCPU-minutes."]}}